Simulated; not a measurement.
{"formula": "CrMnFeAs", "space_group": "F-43m", "property": "relaxed structure and formation energy", "method": {"name": "r²SCAN", "program": "dft", "known_error": "On magnetic metals in our tests, it missed measured formation enthalpies by 0.08 eV per atom and volumes by 2% on average. Its competing phases and elements may have used any of our builds. Put on one zero, their energies agreed within 0.13 meV per atom in nine of ten, but about one magnetic run in fifty ended in another state."}, "notes": ["A learned potential took the relaxation's first steps, and DFT finished it. No distortion of lower symmetry was looked for, except any that an order of spins or orbitals brings, so the crystal may be unstable against one.", "The hull is built from a list of measured and predicted phases of these elements, in the same method. Most of those were relaxed by a learned potential and then loosely by DFT, which in a few left the potential's cell as it was.", "In our tests the cohesive energies of 22 transition metals missed by 0.4 eV per atom on average, and a compound carries its elements' errors in proportion.", "The states at the Fermi level are averaged over about 0.1 eV.", "Our list of phases has no other structure of this formula, so none was compared.", "r²SCAN puts the magnetic metals Cr, Fe and Co too low in energy beside many of their compounds, so one that has been made can seem unstable, most of all where that element is among its competing phases. In our tests, the formation energies of CoSb, Co₂P, Zr₂Co, HfCo₂, FeGe, FeSi and Cr₃Si lay about 0.1 to 0.2 eV per atom above measured ones, but those of Pt's alloys with Cr or Fe (CrPt₃, FePt, FePt₃ and Fe₃Pt) lay about as far below.", "r²SCAN can give a metal moments that are too large, or that the real one lacks, and can choose the wrong order."], "values": {"formation_energy_eV_per_atom": -0.012, "energy_above_hull_meV_per_atom": 235, "cohesive_energy_eV_per_atom": 3.57, "band_gap_eV": 0.0, "states_at_fermi_level_per_eV_per_atom": 0.28, "unenhanced_sommerfeld_coefficient_mJ_per_K2_per_mol_of_atoms": 0.67, "density_g_per_cm3": 7.76, "volume_Å3_per_atom": 12.72, "magnetic_order": "ferrimagnetic", "kind_of_order_is_decided_in_this_method": true, "net_moment_μB_per_formula_unit": 1.98, "dimensions_of_bonding": 3, "is_polar": false, "nearest_neighbours_Å": {"Cr–As": 2.55, "Cr–Mn": 2.55, "Mn–Fe": 2.55}, "neighbours": {"Cr": "4 Mn at 2.55 Å, 4 As at 2.55 Å and 6 Fe at 2.94 Å [CrAs₄ tetrahedron]", "Mn": "4 Cr at 2.55 Å, 4 Fe at 2.55 Å and 6 As at 2.94 Å", "Fe": "4 Mn at 2.55 Å, 4 As at 2.55 Å and 6 Cr at 2.94 Å [FeAs₄ tetrahedron]", "As": "4 Cr at 2.55 Å, 4 Fe at 2.55 Å and 6 Mn at 2.94 Å"}, "lowest_mixture_of_other_formulas": [{"formula": "Mn3As2", "space_group": "Ibam", "share_of_atoms": 0.417, "formation_energy_eV_per_atom": -0.43, "structure_is_from": "our own calculations"}, {"formula": "Fe", "share_of_atoms": 0.25}, {"formula": "CrAs", "space_group": "P6_3/mmc", "share_of_atoms": 0.167, "formation_energy_eV_per_atom": -0.404, "structure_is_from": "the Materials Project"}, {"formula": "Cr", "share_of_atoms": 0.167}], "energy_above_that_mixture_meV_per_atom": 235}, "structure": {"cell": {"a": 5.883}, "sites": [["Cr", "4a", 0, 0, 0], ["Mn", "4c", 0.25, 0.25, 0.25], ["Fe", "4b", 0.5, 0.5, 0.5], ["As", "4d", 0.75, 0.75, 0.75]], "relaxed_in": "r²SCAN", "before_relaxation": {"source": "a calculated one from the Open Quantum Materials Database", "space_group": "F-43m", "cell": {"a": 5.751}, "sites": [["Cr", "4a", 0, 0, 0], ["Mn", "4c", 0.25, 0.25, 0.25], ["Fe", "4b", 0.5, 0.5, 0.5], ["As", "4d", 0.75, 0.75, 0.75]]}}, "notes_on_the_results": {"notes": ["Through its 4 As, Cr shares faces with 4 Mn, edges with 6 Fe, and corners with 12 Cr (Cr–As–Cr 109°), 12 Mn and 4 Fe. Through its 6 As, Mn shares faces with 4 Cr and 4 Fe, edges with 12 Mn, and corners with 12 Cr, 6 Mn (Mn–As–Mn 180°) and 12 Fe. Through its 4 As, Fe shares faces with 4 Mn, edges with 6 Cr, and corners with 4 Cr, 12 Mn and 12 Fe (Fe–As–Fe 109°).", "The formation energy is relative to antiferromagnetic bcc Cr, antiferromagnetic δ-Mn (lower in r²SCAN than its usual form), ferromagnetic bcc Fe and black As (not its usual form).", "It has no gap, as the valence and conduction bands overlap, by at least 0.45 eV."]}, "run_times": {"relaxation_and_ground_state": ["The learned potential PET-OMat, first guess at the structure, which DFT may not use (4 atoms): 7 s on 4 vCPUs (AMD EPYC).", "r²SCAN single point, 2 runs (4 atoms, spin-polarised): 15 s (8×8×8 k-mesh, light settings) and 65 s (6×6×6 k-mesh) on 4 vCPUs (Intel Xeon).", "r²SCAN relaxation (4 atoms, 9×9×9 k-mesh, spin-polarised, 6 steps): 9 s on 4 vCPUs (AMD EPYC).", "r²SCAN relaxation, 3 runs (spin-polarised): from 13 s (4 atoms, 16×16×16 k-mesh, 5 steps) to 54 s (8 atoms, 392 k-points, 18 steps) on 16 vCPUs (Intel Xeon), summing to 86 s.", "r²SCAN single point, 15 runs (spin-polarised, light settings): from 4 s (4 atoms, 9×9×9 k-mesh) to 32 s (8 atoms, 432 k-points) on 4 vCPUs, summing to 3.1 min.", "r²SCAN single point (8 atoms, 880 k-points, spin-polarised): 19 s on 16 vCPUs (Intel Xeon).", "r²SCAN single point with band energies, 3 runs (4 atoms, 16×16×16 k-mesh, spin-polarised): from 26 s (bands at 7 k-points) to 30 s (bands at 145 k-points) on 4 vCPUs (Intel Xeon), summing to 85 s.", "r²SCAN single point with band energies (4 atoms, 16×16×16 k-mesh, bands at 469 k-points, spin-polarised): 26 s on 16 vCPUs (Intel Xeon).", "Together these used 59 vCPU-minutes."]}}